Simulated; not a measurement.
{"formula": "Zr3IrS", "space_group": "Cmcm", "property": "surface energy and work function", "of": {"face": "(1 3 0)", "termination": "ZrIr, with 2 Zr at 0.47 Å beneath it as cut"}, "method": {"name": "r²SCAN on a slab", "program": "dft", "known_error": "In our r²SCAN tests, work functions were 0.2 eV too low on average and up to 0.7 (37 faces of 16 crystals), and five elements' mean surface energies within 21% of measurement; compounds' are untested."}, "notes": ["The surface stress is rough: in our test on one face of a metal, it went from 0.8 to 1.9 N/m with the mesh and the thickness.", "The cut breaks 21.3 Zr–Zr (3.27 to 3.62 Å), 8.0 Zr–Ir (2.70 to 2.73 Å) and 5.3 Zr–S (2.60 Å) bonds per nm², for the two new faces together.", "The slab is bare and stoichiometric. A learned potential (PET-OMat) chose its cut and starting positions, from which r²SCAN relaxed it. A reconstruction may have been missed, and no other thickness was tried.", "The values leave out spin–orbit coupling."], "structure": {"cell": {"a": 3.52, "b": 11.934, "c": 9.412}, "sites": [["Zr", "4c", 0, 0.0744, 0.25], ["Zr", "8f", 0, 0.3502, 0.0728], ["Ir", "4c", 0, 0.7457, 0.25], ["S", "4a", 0, 0, 0]], "relaxed_in": "r²SCAN", "starting_structure": "a calculated one from the Open Quantum Materials Database", "slab": {"atoms": 40, "thickness_A": 10.5, "surface_cell": {"a": 7.97, "b": 9.41, "gamma": 90.0}}}, "values": {"surface_energy_J_per_m2": 1.4, "work_function_eV": 3.91, "tensile_surface_stress_averaged_over_directions_N_per_m": 2.2, "outer_atoms_move_out_from_slab_middle_A": {"Zr": -0.32, "Ir": -0.3}}, "ground_state": {"method": "r²SCAN", "program": "dft", "energy_above_hull_meV_per_atom": 10, "magnetic_order": "none"}, "run_times": {"this_property": ["The learned potential PET-OMat, first guess at the structure, which DFT may not use (10 atoms): 11 s on 4 vCPUs (AMD EPYC).", "The learned potential PET-OMat, screening and relaxations of candidate slabs, 4 runs (at most 112 atoms): from 24 s (1 face) to 2.8 min (13 faces) on 16 vCPUs, summing to 4.5 min.", "r²SCAN relaxation in a fixed cell (40 atoms, 20 k-points, cell with vacuum, 7 steps): 6 s on one H100 GPU.", "r²SCAN relaxation in a fixed cell, 3 runs (cell with vacuum, 7 steps): from 61 s (40 atoms, 36 k-points) to 95 s (60 atoms, 16 k-points) on 16 vCPUs, summing to 4.1 min.", "r²SCAN single point, 6 runs: from 17 s (10 atoms, 1,008 k-points) to 85 s (20 atoms, 144 k-points, cell with vacuum) on 16 vCPUs (Intel Xeon), summing to 5.8 min.", "r²SCAN single point, 2 runs: 52 s (10 atoms, 1,050 k-points) and 1.9 min (20 atoms, 504 k-points) on 4 vCPUs (AMD EPYC 9R45).", "Together these used 4.0 vCPU-hours and 6 s of an H100.", "These runs were for 4 cuts of its faces together."]}}